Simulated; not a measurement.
{"formula": "HfNiRhPt", "space_group": "Pmmm", "property": "magnetic ground state among collinear orders", "method": {"name": "r²SCAN", "program": "dft", "known_error": "On metals of V to Ni other than oxides and halides in our tests, it told rightly whether a magnet has a net moment or is an antiferromagnet in 82 of 96, made strong magnets' net moments 14% too large on average, and gave moments to 13 of 22 that have no magnetic order. Its competing phases and elements may have used any of our builds. Put on one zero, their energies agreed within 0.13 meV per atom in nine of ten, but about one magnetic run in fifty ended in another state."}, "notes": ["The moments are spins alone, and a site's is that within a sphere whose radius is about 0.4 of its atom's shortest bond.", "The values with spin–orbit coupling rest on a further run, with no atom moved and the spins started along c. All the others leave it out.", "Moments that are too large can reverse the polarisation's sign, as they do in iron.", "In our tests r²SCAN made most magnetic metals' net moments too large, a few by over half. A weak moment can be several times too large, and even a large one may not be real."], "caution": "Some of these results are doubtful; see the notes after them.", "values": {"magnetic_order": "ferromagnetic", "kind_of_order_is_decided_in_this_method": true, "net_moment_μB_per_formula_unit": 0.65, "magnetisation_T": 0.13, "site_moments_μB": {"Hf": -0.06, "Ni": 0.53, "Rh": 0.21, "Pt": 0.1}, "spin_polarisation_at_fermi_level_percent": -64, "with_spin_orbit": {"sizes_of_spin_moments_μB": {"Ni": 0.53, "Rh": 0.21}, "net_spin_moment_μB_per_formula_unit": 0.65}, "without_it_on_the_same_k_points": {"sizes_of_spin_moments_μB": {"Ni": 0.54, "Rh": 0.21}, "net_spin_moment_μB_per_formula_unit": 0.66}, "list_of_orders": [{"order": "parallel spins", "energy_meV_per_magnetic_atom": 0}, {"order": "spins opposed in all of the Ni–Ni pairs at 3.80 Å, all at 3.86 Å and all at 4.00 Å (0.4 μB on Ni and no moment on Rh)", "energy_meV_per_magnetic_atom": 43}, {"order": "spins opposed in all of the Ni–Ni pairs at 3.80 Å, none at 3.86 Å and none at 4.00 Å (0.4 μB on Ni and no moment on Rh)", "energy_meV_per_magnetic_atom": 44}, {"order": "spins opposed in none of the Ni–Ni pairs at 3.80 Å, none at 3.86 Å and all at 4.00 Å (0.2 μB on Ni and no moment on Rh)", "energy_meV_per_magnetic_atom": 49}]}, "structure": {"cell": {"a": 3.793, "b": 3.856, "c": 4.007}, "sites": [["Hf", "1a", 0, 0, 0], ["Ni", "1g", 0, 0.5, 0.5], ["Rh", "1f", 0.5, 0.5, 0], ["Pt", "1d", 0.5, 0, 0.5]], "relaxed_in": "r²SCAN", "starting_structure": "a calculated one from the Alexandria database"}, "ground_state": {"method": "r²SCAN", "program": "dft", "energy_above_hull_meV_per_atom": 0}, "notes_on_the_results": {"notes": ["By their coarse meshes of k-points, the list's energies can be several meV off.", "The polarisation is averaged over about 0.1 eV, and is negative since it favours the minority spin.", "This is the lowest state found from 11 collinear starts. The list's distances and energies, per Ni, are from rougher runs with fewer k-points, on the structure relaxed from parallel spins. With the two compared states relaxed and with the full k-points, the best other state lies 41 meV per Ni higher. The list leaves out further states, from +52 up."]}}